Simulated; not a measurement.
{"formula": "CaAg3", "space_group": "P6_3/mmc", "property": "orbital make-up of the electronic states", "method": {"name": "r²SCAN, with Löwdin's projections of the states", "program": "our DFT code", "known_error": "In our tests on 61 crystals, our DFT code and VASP agreed within 0.05 eV on a centre and 1 point on a share nine times in ten, but another choice of orbitals often changes a share by 10 to 60% of itself, and typically moves a centre by 0.1 eV, or by 0.3 for an early metal's d and 0.7 for a metal's p."}, "notes": ["Our DFT code projects the states on free atoms' orbitals, made orthogonal by Löwdin's method, and our own script averages over energy, so counts and shares are approximate.", "A shell's centre is the mean energy of the middle 80% of its filled states, over all its element's atoms, and its marks are the means around their 10% and 90% points. Its count includes its share of the bonds, so a formally empty shell has one too.", "Energies are from the Fermi level, and states are counted down to −12 eV. A shell may have gaps between its marks, so its centre is a mean and needn't be a level. Weight in a distant band can pull a mark far out, and the centre too.", "Densities of states are of both spins, and are converged to about 5%, except beside narrow peaks and in dips. Those at the Fermi level are averaged over about 0.1 eV, so beside a steep edge they take in its tail.", "The empty d shell of Ca is projected on for the shares, and not for the counts.", "The d shell of Ca is wide enough to take in part of the neighbours' states, so its weight at the Fermi level can be too high."], "caution": "Some of these results are doubtful; see the notes after them.", "values": {"filled_shells": {"Ag 4d": {"electrons_per_atom": 9.9, "centre_eV": -4.89, "lower_mark_eV": -5.8, "upper_mark_eV": -3.9}}, "states_at_the_fermi_level_per_eV_per_atom": 0.34, "mean_states_per_eV_per_atom_in_ranges_from_the_fermi_level": {"−1.5 to 0 eV": 0.32, "−0.3 to 0 eV": 0.37, "0 to 0.3 eV": 0.32, "0 to 1.5 eV": 0.41}, "shares_at_the_fermi_level_percent": {"Ca 3d": 31, "Ag 4d": 7, "the rest": 62}, "states_at_the_fermi_level_per_eV_per_atom_of_its_element": {"Ca 3d": 0.42, "Ag 4d": 0.034}}, "structure": {"cell": {"a": 6.277, "c": 4.877}, "sites": [["Ca", "2c", "1/3", "2/3", 0.25], ["Ag", "6h", 0.8459, 0.6918, 0.25]], "relaxed_in": "r²SCAN", "starting_structure": "a calculated one from the Alexandria database"}, "ground_state": {"method": "r²SCAN", "program": "our DFT code", "energy_above_hull_meV_per_atom": 60, "magnetic_order": "none"}, "notes_on_the_results": {"notes": ["Within 1.5 eV of the Fermi level the density of states, per eV and atom and averaged over about 0.1 eV, is highest (0.45) at the upper end of that range. Within 1.5 eV of the Fermi level it is lowest (0.23) at −1.40 eV.", "The rest of the states lies in shells that aren't named, such as most elements' outer s, or in no orbital, as between the atoms. At the Fermi level it is so large that the named shells are a poor description. Most metals' empty p shells aren't projected on, so their neighbours' counts and shares take in part of that weight.", "The remaining notes are on the crystal's structure and ground state.", "Another structure of this formula, one from Alexandria in space group R-3m, lies 44 meV per atom below the crystal."]}, "run_times": {"this_property": ["Our DFT code, r²SCAN single point with density of states, 2 runs (8 atoms, 7×7×7 k-mesh, 2,016-point k-mesh for the density of states): 55 to 75 s each on 4 vCPUs (Intel Xeon).", "Of these, the runs added for the analysis of the shells (methods run: r²SCAN) used 5.0 vCPU-minutes.", "Of these, the runs added for the analysis of the Fermi level (methods run: r²SCAN) used 3.7 vCPU-minutes.", "A calculation may also rest on runs that weren't added for it."]}}